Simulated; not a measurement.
{"formula": "NiPt(CN)6", "space_group": "Fm-3m", "property": "lattice thermal conductivity", "of": {"temperature_K": 300}, "method": {"name": "the phonons' Boltzmann equation with three-phonon, four-phonon and isotope scattering but none by spins, and wave-like tunnelling between branches, on forces from r²SCAN", "program": "The DFT code, and phono3py 4.13, with our own scripts for the force constants, the four-phonon rates and the isotopes' scattering", "known_error": "In our test of r²SCAN near 300 K on 44 crystals that are bonded in three dimensions, it lay typically 13% above single crystals' measured values and 50% above polycrystals', and one in ten was off by a factor of 2. None of those was a metal or a magnet, or held hydrogen. Our first tests had four-phonon rates from the quartic constants alone. With this record's method, on r²SCAN's or r²SCAN+rVV10's forces from the DFT code, 68 crystals' conductivities near 300 K lay a median of 12% above their measured values, and missed them by a factor of 1.3 on average. Most of those have no molecular ion."}, "notes": ["The crystal is taken as perfectly ordered, and any mixing of its elements on one kind of site, as in a solid solution, would usually lower the conductivity, and greatly if their masses differ widely.", "The conductivity is a mean over directions, for the perfect lattice as it is at 0 K, whether or not that survives to this temperature.", "The force constants were fitted to the forces in 22 randomly displaced supercells, with Born charges found by perturbation theory with PBEsol+U, on the crystal as relaxed in that, with a U of 6.2 eV on Ni.", "The strongest bonds set the cubic forces' share, which says little of a loosely held atom.", "The carriers' medians are weighted by the heat that each mode carries, and that of the free path needn't be the product of the other two. These medians follow whichever modes still carry the heat, so more scattering can raise them.", "Branches are counted from the lowest at each wavevector.", "The phonons' mesh has 729 wavevectors, and a listed mode's share of the heat is that of all its equivalent wavevectors together. The modes nearest Γ also stand for the longer waves that the mesh misses, so their shares, and those of the lowest frequencies, depend on the mesh.", "Tunnelling between branches is in the conductivity, and is left out of the shares of the heat and of the medians.", "The heat capacity and the diffusivity too are the vibrations' alone.", "Wavevectors q are in the reciprocal axes of the conventional cell.", "The values leave out spin–orbit coupling.", "The remaining notes are on the crystal's structure and ground state.", "r²SCAN can choose the wrong magnetic order, or give one to a crystal that really has none."], "caution": "The crystal's structure or ground state is in some doubt; see the notes after the results.", "structure": {"cell": {"a": 10.404}, "sites": [["Ni", "4a", 0, 0, 0], ["Pt", "4b", 0.5, 0.5, 0.5], ["C", "24e", 0.3068, 0, 0], ["N", "24e", 0.1963, 0, 0]], "relaxed_in": "r²SCAN", "starting_structure": "a calculated one from the Materials Cloud three-dimensional crystals database, as copied in the data set Massive Atomic Diversity"}, "values": {"conductivity_W_per_m_K": 8.8, "isotopically_pure_conductivity_W_per_m_K": 8.9, "conductivity_in_100_nm_grains_W_per_m_K": 6.4, "frequency_below_which_heat_is_carried_in_100_nm_grains_cm-1": {"50%": 75, "90%": 176}, "percent_of_heat_by_the_lowest_three_branches_in_100_nm_grains": 57, "lattice_thermal_diffusivity_mm2_per_s": 6.2, "isochoric_heat_capacity_MJ_per_m3_K": 1.42, "heat_carriers": {"median_free_path_nm": 34, "median_speed_km_per_s": 3.4, "median_lifetime_ps": 8.7, "percent_of_heat_capacity_that_carries_half_the_heat": 3.8}, "frequency_below_which_heat_is_carried_cm-1": {"50%": 64, "90%": 160}, "percent_of_heat_by_frequency_cm-1": {"0 to 50": 29, "50 to 75": 30, "75 to 100": 14, "100 to 125": 10, "125 to 150": 5, "150 to 175": 4, "175 to 200": 2, "200 to 225": 1, "over 225": 4}, "percent_of_heat_by_branch": {"1": 33, "2": 21, "3": 12, "4": 9, "5": 6, "6": 6, "7 to 42": 13}, "modes_that_carry_the_most_heat": [{"branch": 1, "at": "q = (5/9, 1/3, 1/9)", "equivalent_wavevectors": 48, "frequency_cm-1": 43, "speed_km_per_s": 4.2, "lifetime_ps": 17, "percent_of_heat": 3.8}, {"branch": 1, "at": "q = (1/3, 1/3, 1/9)", "equivalent_wavevectors": 24, "frequency_cm-1": 36, "speed_km_per_s": 5.0, "lifetime_ps": 17, "percent_of_heat": 2.8}, {"branch": 2, "at": "q = (1/3, 1/9, 1/9)", "equivalent_wavevectors": 24, "frequency_cm-1": 34, "speed_km_per_s": 4.8, "lifetime_ps": 17, "percent_of_heat": 2.8}, {"branch": 1, "at": "q = (7/9, 1/3, 1/9)", "equivalent_wavevectors": 48, "frequency_cm-1": 51, "speed_km_per_s": 3.6, "lifetime_ps": 18, "percent_of_heat": 2.8}, {"branch": 3, "at": "q = (1/9, 1/9, 1/9)", "equivalent_wavevectors": 8, "frequency_cm-1": 33, "speed_km_per_s": 5.3, "lifetime_ps": 23, "percent_of_heat": 2.2}, {"branch": 1, "at": "q = (7/9, 5/9, 1/9)", "equivalent_wavevectors": 48, "frequency_cm-1": 58, "speed_km_per_s": 3.2, "lifetime_ps": 16, "percent_of_heat": 2.0}, {"branch": 2, "at": "q = (4/9, 2/9, 0)", "equivalent_wavevectors": 24, "frequency_cm-1": 55, "speed_km_per_s": 5.6, "lifetime_ps": 9.6, "percent_of_heat": 2.0}, {"branch": 1, "at": "q = (1/3, 1/9, 1/9)", "equivalent_wavevectors": 24, "frequency_cm-1": 30, "speed_km_per_s": 3.9, "lifetime_ps": 18, "percent_of_heat": 1.9}], "heat_capacity_weighted_anharmonic_linewidth_percent_of_frequency": 1.2, "cubic_forces_at_classical_thermal_displacements_percent_of_harmonic": 13, "four_phonon_percent_of_heat_carrying_phonons_scattering": 12, "tunnelling_percent_of_conductivity": 4}, "ground_state": {"method": "r²SCAN", "program": "dft", "energy_above_hull_meV_per_atom": 349, "magnetic_order": "antiferromagnetic"}, "notes_on_the_results": {"notes": ["The isotopes' scattering is by Tamura's formula, with each atom's density of modes from our own sum over 23,809 wavevectors, in place of phono3py's widths.", "The four-phonon rates are our own sum of the golden rule. Beside the quartic constants, their amplitude has the cubic ones in second order, which cancel much of the quartic term where stiff bonds swing.", "Resonances, which the three-phonon rates already count, are subtracted from the four-phonon ones, and a rate that then falls below zero is set to zero.", "The forces are those of the antiferromagnetic state that was calculated, at 0 K. Its spins then have less symmetry than the crystal, so the fit averages the force constants over their domains, and misses the harmonic forces by 1.2%. Heat that the spins carry is left out, and so is their scattering of phonons. That scattering would lower the lattice's part, above all where the spins are disordered. In our test at 300 K, MnF₂, MnO and MnTe, and NiO and Fe₂O₃ with a U, came out at 0.7 to 1.4 times their measured conductivities, but Cr₂O₃ at 3.4 times.", "The conductivity would be 14% higher without four-phonon scattering, and 1% lower in the relaxation-time approximation.", "Our own correction for the longest sound waves, which phono3py's mesh samples poorly, gives 5% of the conductivity.", "The grains' walls are taken to scatter every phonon. The conductivity in grains includes 0.33 W/(m K) of tunnelling, which was calculated again with the walls' scattering added to the modes' widths.", "Tunnelling isn't calculated again for the mean values without four-phonon scattering and with one isotope of each element, but is held at 0.36 W/(m K).", "By the fitted force constants, the lowest optical mode at Γ is 69 cm⁻¹, with 68% of its kinetic energy on N and 32% on C; and the lowest mode of the waves that double the cell, at X, is 45 cm⁻¹, moving the atoms mostly across the wavevector, with 52% of its kinetic energy on Pt, 18% on N, 15% on Ni and 15% on C. A mode can be low because its atoms are heavy, so these shares needn't show which atom is held most loosely.", "A separate calculation of its harmonic spectrum, by frozen waves, found no imaginary mode at its own wavevectors.", "The remaining notes are on the crystal's structure and ground state.", "The spins lie 7.4 Å or more apart and hardly couple, so they would be paramagnetic at all but the lowest temperatures.", "Without a U, the gap in r²SCAN of a compound with moments on an open d shell can be several times too narrow."]}, "run_times": {"this_property": ["Drawing of randomly displaced supercells: 1 s on 4 vCPUs (AMD EPYC).", "r²SCAN single point, 26 runs (spin-polarised): from 9 s (84 atoms, 2 k-points) to 54 s (140 atoms, 4 k-points) on 16 vCPUs (AMD EPYC), summing to 10 min.", "PBEsol+U single point (28 atoms, 25 k-points, spin-polarised): 14 s on 4 vCPUs (AMD EPYC).", "PBEsol+U single point (28 atoms, 64 k-points, spin-polarised): 8 s on 16 vCPUs (AMD EPYC).", "PBEsol+U relaxation (28 atoms, 25 k-points, spin-polarised, 5 steps): 9 s on 16 vCPUs (AMD EPYC).", "PBEsol+U single point with band energies, 3 runs (28 atoms, 64 k-points, spin-polarised): from 10 s (bands at 7 k-points) to 20 s (bands at 35 k-points) on 16 vCPUs (AMD EPYC), summing to 49 s.", "PBEsol+U DFPT permittivity and Born charges with their ground state (28 atoms, 25 k-points, further k-points of its own for the field's response, spin-polarised): 31 s on 16 vCPUs (AMD EPYC).", "phono3py and our own script, phonon Boltzmann transport with three-phonon scattering and randomly sampled four-phonon processes, after a fit of force constants to given forces (14 atoms, 729 three-phonon q-points): 24 min on 16 vCPUs (AMD EPYC).", "Together these used 9.5 vCPU-hours."]}}